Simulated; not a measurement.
{"formula": "RbBa(BF4)F2", "space_group": "P1", "property": "band gap", "method": {"name": "HSE06, without phonons or spin–orbit coupling, but for the values that name the coupling", "program": "dft"}, "notes": ["Coordinates of k are in the reciprocal axes of the conventional cell."], "caution": "The crystal's structure or ground state is in some doubt; see the notes after the results.", "values": {"band_gap_eV": 8.5, "gap_type": "indirect", "valence_top_at": "zone-boundary point k = (0.5, 0.5, −0.5)", "conduction_bottom_at": "Γ", "least_direct_gap_eV": 8.6, "least_direct_gap_at": "Γ", "band_gap_with_spin_orbit_eV": 8.5}, "structure": {"cell": {"a": 4.572, "b": 4.49, "c": 7.722, "alpha": 105.84, "beta": 106.56, "gamma": 91.04}, "sites": [["Rb", "1a", 0, 0, 0], ["Ba", "1a", 0.3163, 0.3163, 0.6161], ["B", "1a", 0.6939, 0.5978, 0.3032], ["F", "1a", 0.3851, 0.898, 0.781], ["F", "1a", 0.6771, 0.2893, 0.3157], ["F", "1a", 0.5017, 0.608, 0.1306], ["F", "1a", 0.6164, 0.7902, 0.4552], ["F", "1a", 0.889, 0.3966, 0.7713], ["F", "1a", 1.0008, 0.6861, 0.3199]], "relaxed_in": "r²SCAN", "starting_structure": "a calculated one from the Alexandria database"}, "ground_state": {"method": "r²SCAN", "program": "dft", "energy_above_hull_meV_per_atom": 66, "band_gap_eV": 7.23, "magnetic_order": "none"}, "notes_on_the_results": {"notes": ["Spin–orbit coupling doesn't change the gap in r²SCAN on this structure, and so is taken not to change HSE06's.", "The remaining notes are on the crystal's structure and ground state.", "The crystal's relaxation moved far from the starting structure."], "on_the_method": {"known_error": "In our tests on 19 halides to which it gave over 6 eV, HSE06 was 2 eV narrower than the measured gap on average."}}, "run_times": {"this_property": ["HSE06 single point with band energies (9 atoms, 48 k-points, bands at 4 k-points): 20 s on 16 vCPUs (Intel Xeon).", "r²SCAN+SOC single point with band energies (9 atoms, 72 k-points, with a search for the band edges over many further k-points): 31 s on 16 vCPUs (Intel Xeon).", "Together these used 14 vCPU-minutes.", "Of these, the runs added for a study of the band edges with spin–orbit coupling (methods run: r²SCAN+SOC) used 8.3 vCPU-minutes.", "A calculation may also rest on runs that weren't added for it."]}}